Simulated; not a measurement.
{"formula": "Ca4Ir8As7", "space_group": "P2_1/m", "property": "surface energy and work function", "of": {"face": "(1 0 -1)", "termination": "half a plane of As, with Ir at 0.46 Å, Ir at 0.79 Å, Ca at 1.00 Å, Ir at 1.20 Å, As at 1.60 Å, 2 As at 1.74 Å and CaIr at 1.97 Å beneath it as cut"}, "method": {"name": "r²SCAN on a slab", "program": "dft", "known_error": "In our r²SCAN tests, work functions were 0.2 eV too low on average and up to 0.7 (37 faces of 16 crystals), and five elements' mean surface energies within 21% of measurement; compounds' are untested."}, "notes": ["The surface stress is rough: in our test on one face of a metal, it went from 0.8 to 1.9 N/m with the mesh and the thickness.", "The cut leaves half of one plane on each side, and a face that ends in a whole plane can have very different values.", "The slab is bare and stoichiometric. A learned potential (PET-OMat) chose its cut and starting positions, from which r²SCAN relaxed it, with its middle held. A reconstruction may have been missed, and no other thickness was tried.", "The values leave out spin–orbit coupling."], "structure": {"cell": {"a": 12.969, "b": 4.08, "c": 13.518, "beta": 98.28}, "sites": [["Ca", "2e", 0.0146, 0.25, 0.2094], ["Ca", "2e", 0.601, 0.25, 0.7029], ["Ca", "2e", 0.7139, 0.25, 0.0665], ["Ca", "2e", 0.7884, 0.25, 0.394], ["Ir", "2e", 0.0551, 0.25, 0.4521], ["Ir", "2e", 0.1646, 0.25, 0.7707], ["Ir", "2e", 0.2214, 0.25, 0.0997], ["Ir", "2e", 0.421, 0.25, 0.5019], ["Ir", "2e", 0.4854, 0.25, 0.9272], ["Ir", "2e", 0.5545, 0.25, 0.2198], ["Ir", "2e", 0.8417, 0.25, 0.639], ["Ir", "2e", 0.9246, 0.25, 0.9724], ["As", "2e", 0.0304, 0.25, 0.6282], ["As", "2e", 0.1089, 0.25, 0.9345], ["As", "2e", 0.2443, 0.25, 0.4202], ["As", "2e", 0.3477, 0.25, 0.7799], ["As", "2e", 0.4041, 0.25, 0.0851], ["As", "2e", 0.5599, 0.25, 0.3987], ["As", "2e", 0.809, 0.25, 0.8106]], "relaxed_in": "r²SCAN", "starting_structure": "a measured one from the Crystallography Open Database", "slab": {"atoms": 76, "thickness_A": 20.0, "surface_cell": {"a": 4.08, "b": 17.33, "gamma": 90.0}}}, "values": {"surface_energy_J_per_m2": 1.08, "work_function_eV": 4.36, "tensile_surface_stress_averaged_over_directions_N_per_m": 0.7, "outer_atoms_move_out_from_slab_middle_A": {"As": 0.07}}, "ground_state": {"method": "r²SCAN", "program": "dft", "energy_above_hull_meV_per_atom": 0, "magnetic_order": "none"}, "notes_on_the_results": {"notes": ["The cut breaks 11.3 Ca–As (3.11 to 3.45 Å), 8.5 Ir–As (2.42 to 2.52 Å) and 5.7 Ir–Ir (2.85 to 2.90 Å) bonds per nm², for the two new faces together.", "Another cut of this face gives 1.1 J/m², as the mean of its two sides.", "Another cut of this face gives 1.05 J/m², as the mean of its two sides."]}, "run_times": {"this_property": ["The learned potential PET-OMat, first guess at the structure, which DFT may not use (38 atoms): 16 s on 4 vCPUs (AMD EPYC).", "The learned potential PET-OMat, screening and relaxations of candidate slabs, 4 runs: from 1.9 min (at most 112 atoms, 1 face) to 5.8 min (at most 112 atoms, 8 faces) on 16 vCPUs (AMD EPYC), summing to 15 min.", "r²SCAN relaxation in a fixed cell, 7 runs (cell with vacuum): from 57 s (38 atoms, 27 k-points, 5 steps) to 9.0 min (76 atoms, 27 k-points, 7 steps) on 16 vCPUs, summing to 32 min.", "r²SCAN single point, 12 runs: from 70 s (38 atoms, 56 k-points, cell with vacuum) to 5.7 min (76 atoms, 56 k-points, cell with vacuum) on 16 vCPUs, summing to 32 min.", "Together these used 21 vCPU-hours.", "These runs were for 7 cuts of its faces together."]}}